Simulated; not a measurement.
{"formula": "Cu3Au12In", "space_group": "P4/mmm", "property": "optical response and colour of a metal", "method": {"name": "r²SCAN", "program": "dft", "known_error": "In our tests on 21 metals, its reflectance near 633 nm missed the measured one by 4 percentage points in the median, but by 19 to 28 in copper, TiN and AuAl₂, and in an earlier test by 38 in VN."}, "notes": ["The spectrum is that of independent particles, without local fields or spin–orbit coupling. The free electrons' damping isn't calculated, but taken as 0.1 eV. The transitions between bands are smeared by 0.1 eV, and their lifetimes, which would smooth peaks and dips, are left out.", "A reflectance is a flat surface's at normal incidence, and the colour is that of its mirror reflection in daylight. They and ε are means over polarisations. The film is free-standing and has that mean ε, and the sunlight is AM1.5G. The sphere is far smaller than the wavelength, and a value for a range is a mean over photon energy. The dip is the lowest clear local minimum from 390 to 750 nm, and its place is only rough.", "r²SCAN puts the filled d bands of Au too high, so any transitions from them begin too low, in a true metal by some tenths of an eV.", "The lowest plasmon is taken as the first energy at which ε₁ rises through zero with an ε₂ under 2, or under 5 if that zero is sharp."], "values": {"unscreened_plasma_energy_of_free_electrons_eV": 7.03, "least_unscreened_plasma_energy_over_polarisations_eV": 6.77, "polarisation_of_plasmon_and_onset": "none, as they are those of the mean ε", "lowest_plasmon_eV": null, "interband_onset_eV": null, "reflectance_percent": {"450 nm": 48, "550 nm": 55, "633 nm": 81, "650 nm": 84}, "permittivity_at_633_nm": {"ε1": -11, "ε2": 4.5}, "dip_in_reflectance": {"wavelength_nm": 510, "reflectance_percent": 45}, "interband_ε2": {"0.5 eV": 102, "0.75 eV": 35, "1 eV": 14, "1.25 eV": 7.1, "1.5 eV": 4.2, "2 eV": 4.0, "3 eV": 9.6, "5 eV": 5.0}, "plasmonic_quality_−ε1/ε2_at_633_nm": 2.4, "colour_CIELAB": {"L*": 81, "a*": 16, "b*": 11, "C*": 19}, "sunlight_absorbed_by_an_opaque_piece_percent": 22, "daylight_through_a_10_nm_film_percent": 51, "width_of_hyperbolic_range_eV": 0.0, "absorption_of_a_small_sphere_in_water_um2_per_um3": {"400 to 700 nm": 27, "700 to 1350 nm": 1.2}, "mean_interband_ε2_from_800_to_2500_nm": 24}, "structure": {"cell": {"a": 4.067, "c": 16.155}, "sites": [["Cu", "1a", 0, 0, 0], ["Cu", "2g", 0, 0, 0.2422], ["Au", "1c", 0.5, 0.5, 0], ["Au", "1d", 0.5, 0.5, 0.5], ["Au", "2h", 0.5, 0.5, 0.2428], ["Au", "4i", 0, 0.5, 0.1212], ["Au", "4i", 0, 0.5, 0.3648], ["In", "1b", 0, 0, 0.5]], "relaxed_in": "r²SCAN", "starting_structure": "a calculated one from the Alexandria database"}, "ground_state": {"method": "r²SCAN", "program": "dft", "energy_above_hull_meV_per_atom": 20, "magnetic_order": "none"}, "notes_on_the_results": {"notes": ["The free electrons' plasma energy is 7.03 eV (7.2 across c and 6.8 along c). The mean ε₁ first rises through zero at 5.78 eV, but with an ε₂ of 4.5 that is too damped to count as a plasmon. With such a loss a zero counts only if its width is under a fifth of its energy, and this one's width is more than that energy. The mean ε has no plasmon up to 23 eV.", "Up to 8 eV, the mean ε₂ of the transitions between bands has a local peak of 10 at 2.8 eV. It is already over 1 at 0.3 eV, the lowest energy that is looked at, so no onset is given.", "Between 0.5 and 5 eV, a small sphere of it in water absorbs with its most prominent peak at 2.24 eV, where its cross-section for each volume is 41 μm² per μm³ and ε is −4.6 + 5.5i. By 5 eV that cross-section has risen further, to 76. The sphere's plasmon needs ε₁ near −3.5 and a small ε₂.", "From 5.59 eV to 5.86 eV, ε₁ is negative for one polarisation and positive for another. But to count as hyperbolic it has to be larger in size than ε₂ in both, and no such range is 0.05 eV wide. Within that stretch it comes nearest at 5.73 eV, where ε is −0.07 + 4.5i across c and 0.07 + 4.5i along c."]}, "run_times": {"this_property": ["r²SCAN single point with independent-particle optics (16 atoms, 256 k-points, 128-point k-mesh for the optics, 236 bands, k·p interpolation between the k-points): 4.7 min on 4 vCPUs (Intel Xeon)."]}}